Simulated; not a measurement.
{"material": "amorphous Sn₀.₈Al₀.₂O₁.₉ on Si₃Ge", "family": "amorphous insulators on silicon, germanium and other cubic channels", "design": {"channel": "Si3Ge", "host": "Sn", "guest": "Al", "share": 0.2, "nitrogen": 0}, "what": "one cell of amorphous Sn₀.₈Al₀.₂O₁.₉", "formula": "Al8Sn32O76", "method": "Quenched from the melt with the learned potential PET-MAD, which also gave the vibrations, and relaxed with its cell in r²SCAN (our DFT code). The gap with vibrations is from one snapshot, so its difference from the gap at rest is noisy. A gap is at Γ. It passes over one filled level for every 20 anions, and up to as many empty ones that are spread over fewer than ten atoms. The optical permittivity is from r²SCAN in VASP.", "check_against_measurements": {"summary": "This method failed its check, against internal photoemission from one group on 12 channels and photoemission from seven groups on silicon. Between channels, a change in the insulator's conduction edge over the channel's valence edge was 0.68 eV off (root mean square), where 0.5 was allowed and predicting no change gives 0.70. A change of insulator was 0.69 eV off for electrons, against 0.64, and 0.87 for holes, against 0.92. Without silica, both were about twice as far off as predicting no change. Against internal photoemission, the conduction edges of insulators other than silica lay 0.5 eV too low on silicon, on average, and 0.5 eV too high on germanium. Barriers for holes were 0.7 eV too high on average, and Al₂O₃'s and HfO₂'s on silicon 0.9 to 2.3 eV too high. Nine of the alloy channels weren't compared, SiGe among them. The channel's gap, which the barrier for electrons subtracts, is unchecked, as are the density, the permittivity and the bonds.", "properties": {}}, "caveats": ["By our own rule, a cell is partly crystallised if its cations' strongest Bragg peak is over half a perfect crystal's. Glassy ones have 0.15 to 0.4 of it, and some lie between.", "The hybrid's gaps of these glasses can miss those of real films by about 2 eV either way. Silica's is 9.9 eV against a measured 8.9 (Afanas'ev and Stesmans, 2000)."], "quench_ps": 13.8, "partly_crystallised": false, "density_g_cm3": 5.801, "optical_permittivity_zz": 3.994, "gap_ev": {"r2scan": 1.687, "hse06": 2.702, "dielectric_dependent_pbe0": 3.438, "dielectric_dependent_pbe0_with_vibrations": 3.143}, "cations": {"Al": {"anions_around": 4.75, "median_bond_angstrom": 1.824}, "Sn": {"anions_around": 5.719, "median_bond_angstrom": 2.074}}, "largest_force_left_ev_angstrom": 0.042, "structure_from_learned_potential": {"lattice_angstrom": [[11.49, 0.0, 0.0], [0.0, 11.49, 0.0], [0.0, 0.0, 11.49]], "sites_fractional": [["O", 0.2737, 0.4593, 0.8432], ["O", 0.49, 0.5408, 0.1572], ["O", 0.2122, 0.1717, 0.4705], ["O", 0.2691, 0.5964, 0.2516], ["Sn", 0.9175, 0.9898, 0.0538], ["O", 0.2791, 0.1346, 0.7092], ["O", 0.7681, 0.1697, 0.4136], ["Sn", 0.621, 0.9985, 0.9565], ["Sn", 0.2494, 0.406, 0.6845], ["Sn", 0.1764, 0.7096, 0.6509], ["O", 0.0275, 0.5992, 0.6193], ["Al", 0.717, 0.7118, 0.894], ["Sn", 0.2295, 0.7499, 0.3481], ["O", 0.907, 0.9473, 0.889], ["Sn", 0.9507, 0.6659, 0.7721], ["O", 0.2565, 0.2338, 0.9876], ["Sn", 0.3782, 0.6635, 0.1318], ["Sn", 0.43, 0.869, 0.5607], ["Sn", 0.4482, 0.1826, 0.6512], ["Sn", 0.6259, 0.5324, 0.0524], ["O", 0.8642, 0.1064, 0.1833], ["O", 0.6026, 0.0606, 0.3022], ["O", 0.1086, 0.5465, 0.0288], ["O", 0.8757, 0.6645, 0.9369], ["Sn", 0.4678, 0.5965, 0.548], ["Sn", 0.872, 0.0609, 0.7682], ["O", 0.0881, 0.493, 0.3914], ["O", 0.8006, 0.7661, 0.5372], ["O", 0.7023, 0.5315, 0.2196], ["O", 0.5579, 0.4812, 0.637], ["O", 0.8727, 0.5902, 0.3867], ["Al", 0.2114, 0.5783, 0.9155], ["O", 0.4612, 0.1621, 0.4735], ["O", 0.9595, 0.4876, 0.8211], ["O", 0.6612, 0.7089, 0.0427], ["O", 0.899, 0.416, 0.5673], ["Sn", 0.1239, 0.1542, 0.8942], ["Sn", 0.1444, 0.3241, 0.3913], ["O", 0.3635, 0.8039, 0.2282], ["O", 0.7502, 0.3495, 0.7893], ["O", 0.113, 0.2879, 0.7679], ["O", 0.215, 0.002, 0.9201], ["O", 0.6135, 0.8213, 0.2849], ["O", 0.0188, 0.8117, 0.6897], ["O", 0.4504, 0.4666, 0.4259], ["Sn", 0.6919, 0.8309, 0.6595], ["O", 0.9237, 0.2034, 0.6082], ["O", 0.3212, 0.6641, 0.9763], ["O", 0.6192, 0.5861, 0.8763], ["O", 0.6514, 0.8578, 0.8409], ["O", 0.8175, 0.7594, 0.2149], ["O", 0.7219, 0.1096, 0.8633], ["Sn", 0.1057, 0.537, 0.2123], ["Sn", 0.9644, 0.875, 0.5363], ["O", 0.3691, 0.9471, 0.4172], ["O", 0.294, 0.5718, 0.624], ["Sn", 0.9338, 0.5048, 0.9995], ["O", 0.1326, 0.155, 0.2516], ["O", 0.8223, 0.9622, 0.636], ["O", 0.9149, 0.2137, 0.8452], ["O", 0.0368, 0.1232, 0.0397], ["Al", 0.6866, 0.8212, 0.1462], ["Sn", 0.9807, 0.2407, 0.1793], ["O", 0.0728, 0.6955, 0.2706], ["Al", 0.4277, 0.3076, 0.4212], ["O", 0.0766, 0.0094, 0.5136], ["O", 0.7616, 0.3997, 0.4035], ["O", 0.1312, 0.6646, 0.8157], ["O", 0.4652, 0.0757, 0.9063], ["O", 0.7665, 0.4458, 0.0011], ["O", 0.3665, 0.3265, 0.5809], ["O", 0.7793, 0.7045, 0.7487], ["O", 0.1292, 0.3465, 0.5687], ["O", 0.7484, 0.9378, 0.0647], ["Sn", 0.278, 0.2211, 0.1706], ["Sn", 0.7524, 0.7292, 0.3756], ["Sn", 0.6067, 0.4684, 0.35], ["Sn", 0.1099, 0.1557, 0.6141], ["O", 0.9366, 0.5186, 0.175], ["O", 0.976, 0.2789, 0.3697], ["Al", 0.8334, 0.4701, 0.2788], ["Sn", 0.7776, 0.2707, 0.9525], ["O", 0.4367, 0.2616, 0.123], ["Al", 0.9714, 0.8084, 0.247], ["O", 0.4575, 0.9977, 0.684], ["Sn", 0.4385, 0.2489, 0.9549], ["O", 0.0556, 0.0632, 0.7516], ["O", 0.1466, 0.8942, 0.2993], ["O", 0.6235, 0.1732, 0.6324], ["Al", 0.8563, 0.2889, 0.4729], ["Sn", 0.6277, 0.093, 0.4797], ["O", 0.1271, 0.3589, 0.198], ["Sn", 0.2091, 0.0335, 0.3655], ["O", 0.5641, 0.3013, 0.3205], ["O", 0.3718, 0.7238, 0.4665], ["O", 0.5365, 0.9127, 0.0907], ["O", 0.819, 0.3247, 0.2076], ["O", 0.5307, 0.7439, 0.6385], ["O", 0.9476, 0.3267, 0.0211], ["O", 0.2945, 0.8432, 0.6854], ["Sn", 0.9323, 0.3454, 0.7241], ["O", 0.9096, 0.8658, 0.3762], ["O", 0.0075, 0.8683, 0.1168], ["O", 0.3073, 0.3134, 0.3244], ["Sn", 0.7041, 0.1954, 0.2394], ["Sn", 0.3255, 0.984, 0.7978], ["Al", 0.9713, 0.5341, 0.4925], ["O", 0.3372, 0.0628, 0.2346], ["O", 0.4642, 0.2946, 0.7876], ["O", 0.6166, 0.6234, 0.4339], ["Sn", 0.5966, 0.4335, 0.7918], ["O", 0.5563, 0.3859, 0.9589], ["O", 0.1339, 0.7682, 0.4945], ["O", 0.6044, 0.9241, 0.5251], ["O", 0.6657, 0.1876, 0.0642], ["Sn", 0.473, 0.9454, 0.2536]]}, "structure_after_r2scan": {"lattice_angstrom": [[11.093, 0.138, -0.024], [0.138, 11.625, -0.122], [-0.024, -0.122, 11.613]], "sites_fractional": [["O", 0.2824, 0.4571, 0.8397], ["O", 0.4895, 0.5389, 0.1636], ["O", 0.1979, 0.1773, 0.4712], ["O", 0.2757, 0.5967, 0.2555], ["Sn", 0.9209, 0.9884, 0.0564], ["O", 0.2832, 0.1259, 0.6955], ["O", 0.7685, 0.1775, 0.4099], ["Sn", 0.6187, 0.9972, 0.9597], ["Sn", 0.2544, 0.4113, 0.6803], ["Sn", 0.1782, 0.7104, 0.6545], ["O", 0.0291, 0.5985, 0.6236], ["Al", 0.7115, 0.7116, 0.8948], ["Sn", 0.2274, 0.7513, 0.3521], ["O", 0.9117, 0.9416, 0.8932], ["Sn", 0.9529, 0.6626, 0.7763], ["O", 0.25, 0.2411, 0.9882], ["Sn", 0.3776, 0.6675, 0.1359], ["Sn", 0.4295, 0.8694, 0.5581], ["Sn", 0.4574, 0.1764, 0.65], ["Sn", 0.6253, 0.5358, 0.0508], ["O", 0.8636, 0.1071, 0.1855], ["O", 0.6067, 0.058, 0.3], ["O", 0.1173, 0.5441, 0.0306], ["O", 0.875, 0.6602, 0.9387], ["Sn", 0.4739, 0.5976, 0.5471], ["Sn", 0.8708, 0.0516, 0.7755], ["O", 0.0957, 0.5008, 0.391], ["O", 0.8046, 0.759, 0.5398], ["O", 0.7057, 0.5356, 0.2143], ["O", 0.5604, 0.4851, 0.6427], ["O", 0.8753, 0.5873, 0.3862], ["Al", 0.2197, 0.5758, 0.9168], ["O", 0.4715, 0.1609, 0.473], ["O", 0.9632, 0.4838, 0.8204], ["O", 0.6541, 0.7103, 0.0436], ["O", 0.8873, 0.4239, 0.5685], ["Sn", 0.1159, 0.1617, 0.893], ["Sn", 0.145, 0.3321, 0.3978], ["O", 0.3561, 0.8074, 0.2296], ["O", 0.7452, 0.3467, 0.7908], ["O", 0.1159, 0.2826, 0.7574], ["O", 0.2161, 0.0122, 0.9159], ["O", 0.6088, 0.8213, 0.2825], ["O", 0.0177, 0.8094, 0.6949], ["O", 0.4485, 0.4648, 0.4307], ["Sn", 0.6934, 0.8295, 0.6614], ["O", 0.9274, 0.2131, 0.5968], ["O", 0.3358, 0.6563, 0.9778], ["O", 0.6152, 0.5861, 0.8782], ["O", 0.6492, 0.8574, 0.844], ["O", 0.8202, 0.7591, 0.2164], ["O", 0.7215, 0.1053, 0.8676], ["Sn", 0.1103, 0.5362, 0.2148], ["Sn", 0.9674, 0.8689, 0.5382], ["O", 0.361, 0.9485, 0.4204], ["O", 0.302, 0.5762, 0.6276], ["Sn", 0.9387, 0.5013, 0.9983], ["O", 0.1244, 0.1543, 0.2515], ["O", 0.8212, 0.9602, 0.6381], ["O", 0.9162, 0.2118, 0.8389], ["O", 0.0341, 0.1221, 0.0382], ["Al", 0.6871, 0.821, 0.1467], ["Sn", 0.979, 0.2428, 0.1764], ["O", 0.0732, 0.6965, 0.2692], ["Al", 0.4348, 0.3056, 0.4247], ["O", 0.0779, 0.0048, 0.5169], ["O", 0.7508, 0.4055, 0.3965], ["O", 0.1369, 0.6629, 0.8193], ["O", 0.4631, 0.0774, 0.9046], ["O", 0.7672, 0.4436, 0.9985], ["O", 0.3741, 0.3222, 0.5823], ["O", 0.7769, 0.7015, 0.7507], ["O", 0.127, 0.372, 0.5681], ["O", 0.7489, 0.935, 0.067], ["Sn", 0.2747, 0.2211, 0.1739], ["Sn", 0.7544, 0.7282, 0.3757], ["Sn", 0.5932, 0.4749, 0.3308], ["Sn", 0.1066, 0.1508, 0.6163], ["O", 0.9395, 0.5117, 0.1734], ["O", 0.9708, 0.3019, 0.3645], ["Al", 0.8354, 0.4674, 0.2795], ["Sn", 0.7791, 0.2696, 0.9516], ["O", 0.4385, 0.2481, 0.1223], ["Al", 0.9748, 0.8163, 0.2508], ["O", 0.4681, 0.991, 0.685], ["Sn", 0.4349, 0.2501, 0.9551], ["O", 0.0549, 0.0595, 0.7503], ["O", 0.1341, 0.8942, 0.3093], ["O", 0.6379, 0.1585, 0.6325], ["Al", 0.8492, 0.3001, 0.4693], ["Sn", 0.6404, 0.0839, 0.4767], ["O", 0.1333, 0.3575, 0.1972], ["Sn", 0.1996, 0.0362, 0.3669], ["O", 0.5594, 0.304, 0.3121], ["O", 0.3709, 0.7248, 0.4668], ["O", 0.5304, 0.9165, 0.0909], ["O", 0.8137, 0.3253, 0.2009], ["O", 0.5329, 0.745, 0.6367], ["O", 0.956, 0.3241, 0.0164], ["O", 0.2932, 0.8455, 0.6834], ["Sn", 0.927, 0.3464, 0.7191], ["O", 0.9009, 0.8669, 0.3807], ["O", 0.0122, 0.8668, 0.119], ["O", 0.3092, 0.3061, 0.3304], ["Sn", 0.6986, 0.1969, 0.2371], ["Sn", 0.3274, 0.986, 0.7937], ["Al", 0.9728, 0.5335, 0.4966], ["O", 0.3314, 0.0624, 0.2386], ["O", 0.4698, 0.2865, 0.7886], ["O", 0.6115, 0.6253, 0.4249], ["Sn", 0.5867, 0.4343, 0.7962], ["O", 0.5423, 0.3941, 0.9619], ["O", 0.1278, 0.7628, 0.4978], ["O", 0.6086, 0.9179, 0.5178], ["O", 0.664, 0.1909, 0.0604], ["Sn", 0.4709, 0.9467, 0.2541]]}, "run_times": ["r²SCAN and HSE06 on the channel's crystal in our DFT code (8 atoms): 120 s on 16 vCPUs (Intel Xeon).", "melt, quench and vibrations of the glass with PET-MAD, 6 runs (116 atoms): 1,803 to 2,078 s each on 4 vCPUs (AMD EPYC).", "r²SCAN relaxation of the glass in our DFT code, 6 runs (116 atoms): 131 to 1,586 s each on 16 vCPUs (AMD EPYC, Intel Xeon).", "levels of the glass in our DFT code, once with HSE06 and twice with dielectric-dependent PBE0, 6 runs (116 atoms): 427 to 1,094 s each on 16 vCPUs (AMD EPYC, Intel Xeon).", "melt and quench of the insulator on the channel with PET-MAD, 10 runs (220 atoms): 966 to 1,546 s each on 16 vCPUs (AMD EPYC).", "r²SCAN relaxation of the stack in our DFT code, 10 runs (220 atoms): 226 to 563 s each on 16 vCPUs (AMD EPYC, Intel Xeon)."]}